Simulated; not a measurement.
{"formula": "PbCuPdF6", "space_group": "C2", "property": "relaxed structure and formation energy", "method": {"name": "r²SCAN+U (U = 3 eV on Cu)", "program": "dft", "known_error": "On oxides, oxysalts and halides of mono- and divalent Cu in our tests, each left out of the fit of its elements' energies, it missed measured formation enthalpies by 0.02 eV per atom on average. Its competing phases and elements may have used any of our builds. Put on one zero, their energies agreed within 0.13 meV per atom in nine of ten, but about one magnetic run in fifty ended in another state."}, "notes": ["A learned potential took the relaxation's first steps, and DFT finished it. No distortion of lower symmetry was looked for, except any that an order of spins or orbitals brings, so the crystal may be unstable against one.", "The values with spin–orbit coupling rest on a further run, with no atom moved and the spins started along c. All the others leave it out. In our tests on four compounds of Pb, formation energies lay 0.12 eV per atom below measured enthalpies on average without the coupling, and 0.03 below with it.", "The hull is built from a list of measured and predicted phases of these elements, in the same method. Most of those were relaxed by a learned potential and then loosely by DFT, which in a few left the potential's cell as it was.", "The energies of the metals with a U, and of O₂, F₂ and Cl₂, each have a shift that is fitted to measured formation enthalpies.", "A label such as F1 counts that element's sites, in the structure's order.", "The formation energy is relative to fcc Pb, Cu's fitted energy, fcc Pd (ferromagnetic in r²SCAN, unlike the real metal; the moments lower that metal by about 10 meV per Pd atom) and F₂'s fitted energy.", "Our list of phases has no other structure of this formula, so none was compared.", "In our tests on five chlorides and bromides, the gap in r²SCAN with a U was up to 1.5 eV too narrow. We have tested no fluoride, whose gap may be several eV too narrow.", "r²SCAN+U can choose the wrong magnetic order, or give one to a crystal that really has none.", "Where Cu is beyond divalent, the gap and the moments can be false: r²SCAN with a U gave both to LaCuO₃, whose films are paramagnetic metals (Wang et al., arXiv:2504.07369, 2025)."], "caution": "Some of these results are doubtful; see the notes after them.", "values": {"formation_energy_eV_per_atom": -1.887, "energy_above_hull_meV_per_atom": 80, "band_gap_eV": 1.32, "gap_is_direct": false, "least_direct_gap_eV": 1.36, "density_g_per_cm3": 5.73, "volume_Å3_per_atom": 15.81, "magnetic_order": "ferromagnetic", "kind_of_order_is_decided_in_this_method": false, "net_moment_μB_per_formula_unit": 1.0, "formation_energy_with_spin_orbit_eV_per_atom": -1.846, "band_gap_with_spin_orbit_eV": 1.23, "dimensions_of_bonding": 3, "is_polar": true, "nearest_neighbours_Å": {"Cu–F": 1.88, "Pd–F": 1.97, "Pb–F": 2.34}, "neighbours": {"Pb": "6 F (2 at 2.34, 2 at 2.52 and 2 at 2.54 Å) [PbF₆ octahedron, angles 82 to 110°]", "Cu": "6 F (2 at 1.88, 2 at 1.99 and 2 at 2.35 Å) [CuF₆ octahedron, uneven bonds, angles 82 to 98°]", "Pd": "4 F (2 at 1.97 and 2 at 2.01 Å) [PdF₄ square, angles 81 to 95°]", "F1": "1 Cu at 1.88 Å and 1 Pb at 2.34 Å (Cu–F–Pb 138°)", "F2": "1 Cu at 1.99 Å, 1 Pd at 2.01 Å (Cu–F–Pd 98°) and 1 Pb at 2.52 Å", "F3": "1 Pd at 1.97 Å, 1 Cu at 2.35 Å and 1 Pb at 2.54 Å"}, "shortest_distances_of_other_pairs_Å": {"Cu–Pd": 3.02, "Pb–Pd": 3.85, "Pb–Cu": 3.94}, "lowest_mixture_of_other_formulas": [{"formula": "Pb2CuF6", "space_group": "P2_1/c", "share_of_atoms": 0.5, "formation_energy_eV_per_atom": -2.358, "structure_is_from": "our own calculations"}, {"formula": "PdF2", "space_group": "Pa-3", "share_of_atoms": 0.333, "formation_energy_eV_per_atom": -1.426, "structure_is_from": "the Materials Project"}, {"formula": "CuF2", "space_group": "P2_1/c", "share_of_atoms": 0.167, "formation_energy_eV_per_atom": -1.878, "structure_is_from": "the Materials Project"}], "energy_above_that_mixture_meV_per_atom": 80}, "structure": {"cell": {"a": 6.257, "b": 8.827, "c": 5.199, "beta": 97.61}, "sites": [["Pb", "2a", 0, 0, 0], ["Cu", "2b", 0, 0.3351, 0.5], ["Pd", "2b", 0, 0.6778, 0.5], ["F", "4c", 0.1193, 0.1938, 0.7481], ["F", "4c", 0.1468, 0.5045, 0.7036], ["F", "4c", 0.1798, 0.8346, 0.6904]], "relaxed_in": "r²SCAN+U (U = 3 eV on Cu)", "before_relaxation": {"source": "a calculated one from the Alexandria database", "space_group": "C2", "cell": {"a": 6.354, "b": 9.065, "c": 5.245, "beta": 97.42}, "sites": [["Pb", "2a", 0, 0, 0], ["Cu", "2b", 0, 0.3295, 0.5], ["Pd", "2b", 0, 0.6685, 0.5], ["F", "4c", 0.1211, 0.1884, 0.7425], ["F", "4c", 0.1417, 0.4968, 0.7091], ["F", "4c", 0.1641, 0.8242, 0.7066]]}}, "notes_on_the_results": {"notes": ["Another state ties with parallel spins, which are shown by convention.", "The lowest orders that were compared lie within 1 meV per magnetic atom of each other, so in this method the crystal would order only below about 10 K, if at all, unless other pairs of spins couple more strongly.", "Through its 6 F, Pb shares corners with 6 Cu and 4 Pd. Through its 6 F, Cu shares an edge with 1 Pd, and corners with 6 Pb and 2 Pd. Through its 4 F, Pd shares an edge with 1 Cu, and corners with 4 Pb and 2 Cu.", "The PdF₂ in the mixture lies 2 meV per atom below its usual form, which is in space group P4_2/mnm (COD 2310524).", "The magnetic order is undecided, since the lowest states are too close to rank with confidence.", "The gap depends on the order: in r²SCAN+U and on the same k-points, another state, with opposed spins and no net moment, has a gap that is 0.11 eV wider.", "Occupations of the d shells' natural orbitals, out of 1 for each spin, with U = 3 eV on Cu: Cu, majority 1.00 × 2, 0.99 × 3 and minority 1.00 × 3, 0.99, 0.21.", "The electrons with a U may settle in several states, and this is the lowest that a search found in this cell.", "The band gap is indirect, from a point near k = (0.32, 0.04, 0.41) to Γ. Both edges of the gap belong to the minority spin. The least direct gap within one spin lies at Γ. Here k is in the reciprocal axes of the conventional cell."]}, "run_times": {"relaxation_and_ground_state": ["The learned potential PET-MAD, first guess at the structure, which DFT may not use (9 atoms): 11 s on 4 vCPUs (Intel Xeon).", "r²SCAN+U single point, 12 runs: from 7 s (9 atoms, 36 k-points, spin-polarised, light settings) to 48 s (18 atoms, 24 k-points, spin-polarised, light settings) on 4 vCPUs, summing to 4.4 min.", "r²SCAN+U single point (18 atoms, 32 k-points, spin-polarised, light settings): 19 s on 16 vCPUs (Intel Xeon).", "r²SCAN+U search for the lowest filling of the orbitals, 2 runs (9 atoms, 3×3×3 k-mesh, spin-polarised, light settings): 18 to 26 s each on 4 vCPUs (Intel Xeon).", "r²SCAN+U relaxation, 3 runs (spin-polarised): from 12 s (9 atoms, 75 k-points, 9 steps) to 27 s (18 atoms, 144 k-points, 2 steps) on 16 vCPUs, summing to 54 s.", "r²SCAN+U single point with band energies, 3 runs (9 atoms, 288 k-points, spin-polarised): from 28 s (bands at 31 k-points) to 46 s (bands at 127 k-points) on 16 vCPUs (Intel Xeon), summing to 1.8 min.", "r²SCAN+U single point with band energies (9 atoms, 48 k-points, bands at 19 k-points, spin-polarised): 27 s on 4 vCPUs (Intel Xeon).", "r²SCAN+U+SOC single point with band energies (9 atoms, 48 k-points, bands at 19 k-points): 18 s on 16 vCPUs (Intel Xeon).", "Together these used 76 vCPU-minutes."]}}